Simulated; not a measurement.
{"material": "Al0.67Sc0.33N with Si on 8.33% of the cation sites and C on 8.33% of the anion sites, stress-free", "series": ["Wurtzites with 4 Si on cation sites and 4 C on anion sites, in a cell of 48 formula units, stress-free: the host changes", "Al0.67Sc0.33N with n Si on cation sites and n C on anion sites, in a cell of 48 formula units, stress-free: the number n changes", "Al0.67Sc0.33N with 4 X on cation sites and 4 C on anion sites, in a cell of 48 formula units, stress-free: the element X changes"], "method": "Plane-wave PAW DFT in our DFT code, with static nuclei, in a neutral periodic cell of 48 formula units, Al28Sc16Si4C4N44. Structures were searched with the learned potential PET-MAD, which also proposed the steps, and relaxed on r²SCAN+rVV10's forces at the k-point (¼, ¼, ¼). Values in r²SCAN, PBEsol and LDA are each relaxed again in that functional, on its own lattice, and HSE06's are single points on the r²SCAN+rVV10 structures. Energies, gaps and charges are taken on four k-points that include Γ, after a search for lower electronic states, which also tries spin in the main method, and in the others if the gap is narrow. A gap is between the last filled and the first empty level there, a defect's included. The smooth cutoff is centred at 570 eV, or 510 eV in HSE06. The cell's size and c/a are free, and it keeps its hexagonal shape. The cations are in one fixed quasi-random arrangement. Coordinations are Hoppe's effective ones, with their weighted bond lengths. The dopants' and vacancies' sites aren't searched again in the reversed state, so it can differ in energy. Uniform reversal is a climbing elastic band on which the columns of atoms along c are held in step. The atoms are otherwise free. A barrier is its top over the starting state. That top wasn't tested for a second unstable direction, so a lower way may lie beside it. The polarisation is half the charge that a reversal moves along c, by Berry phases. Those phases, and the images' and the reversed state's energies, are at (¼, ¼, ¼). The steepest slope is the field along c at which the band's own path would run downhill throughout. Nothing is relaxed in a field, so it only estimates the intrinsic coercive field. Real films switch by nuclei and moving walls, at lower fields. The free path holds no atoms, and its barrier depends on the cell's size. It was searched with PET-MAD, on which its way between the saddles rests. The other methods have only the saddle that is highest in the main one.", "known_errors": ["The checks against measurements give mean differences, for r²SCAN+rVV10 unless another method is named. Our marks were set beforehand. A value's is in brackets, and changes between compositions or stresses have to be within 50% of their size, with 80% going the right way.", "The polarisation, against the remanent one of AlScN, AlBN, AlYN, AlGdN, GaScN and ZnMgO films: 7% off on 15 values (mark 10%); the changes are 37% off; 6 of 6 go the right way. This met our marks.", "The steepest slope of a uniform reversal's energy against its polarisation, in stress-free cells, against alloy films' coercive fields: 4.0 times as large on 9 values (mark 50%). This missed our marks. In clamped AlScN it's 6 times. Films switch by nuclei and moving walls.", "That slope's relative changes, against those of coercive fields: the changes are 39% off; 12 of 14 go the right way. This met our marks.", "Barriers have no measured values. Other dopants weren't checked, nor the effects of vacancies.", "VASP's r²SCAN+rVV10 differs by 1% on 6 barriers (of 228 meV per formula unit on average).", "In undoped crystals, on 24 barriers (of 409 meV per formula unit on average), the differences from the RPA are 3% for r²SCAN+rVV10, 4% for r²SCAN, 8% for PBEsol, 4% for LDA and 2% for HSE06.", "The free path is searched twice, the second time harder, and the lower sound one is kept. ", "Our DFT code warns that the Berry phases' mesh is coarse, but 2×2×4 k-points changed 7 polarisations by 0.2% at most.", "Another quasi-random arrangement of the dopants changed 12 uniform barriers by 4% on average, and 19 meV per formula unit at most."], "starting_state": {"r²SCAN+rVV10": {"a_A": 3.268, "c_A": 4.956, "c_over_a": 1.516, "mean_u": 0.3986, "least_and_most_buckling_of_a_column_A": [0.29, 0.66], "volume_per_cation_site_A3": 22.92, "by_element": {"Al": {"coordination": 4.0, "bond_A": 1.911, "bader_charge_e": 2.49}, "Sc": {"coordination": 4.0, "bond_A": 2.089, "bader_charge_e": 1.88}, "Si": {"coordination": 3.9, "bond_A": 1.82, "bader_charge_e": 3.03}, "N": {"coordination": 3.7, "bond_A": 1.935, "bader_charge_e": -2.29}, "C": {"coordination": 3.6, "bond_A": 1.954, "bader_charge_e": -2.79}}}, "gap_eV": {"r²SCAN+rVV10": 2.3, "HSE06": 3.09}}, "uniform_reversal": {"by the layered hexagonal structure": {"motion": "Each buckled layer flattens, and buckles the other way.", "barrier_meV_per_formula_unit": {"r²SCAN+rVV10": 147.3, "r²SCAN": 156.1, "PBEsol": 109.8, "LDA": 104.5, "HSE06": 145.9}, "polarisation_uC_per_cm2": {"r²SCAN+rVV10": 109.8, "r²SCAN": 110.7, "PBEsol": 107.6, "LDA": 107.9}, "steepest_slope_as_a_field_there_and_back_MV_per_cm": {"r²SCAN+rVV10": [15.5, 15.0], "r²SCAN": [16.3, 16.1], "PBEsol": [11.7, 11.1], "LDA": [11.4, 10.5]}, "reversed_state's_energy_meV_per_formula_unit": {"r²SCAN+rVV10": 47.1, "r²SCAN": 46.8, "PBEsol": 43.7, "LDA": 44.3}, "r²SCAN+rVV10": {"anions'_mean_travel_against_the_cations_A": 1.013, "effective_charge_of_an_anion_over_that_travel_e": -3.1, "images": {"charge_switched_uC_per_cm2": [0.0, 7.7, 18.3, 34.0, 56.9, 90.7, 137.0, 155.7, 174.6, 191.1, 203.6, 212.8, 219.7], "energy_meV_per_formula_unit": [0.0, 6.5, 26.9, 61.2, 101.4, 133.3, 146.6, 142.2, 125.4, 98.1, 71.7, 53.7, 47.1], "largest_force_left_eV_per_A": 0.04}}, "top": {"r²SCAN+rVV10": {"a_A": 3.402, "c_A": 4.378, "c_over_a": 1.287, "mean_u": 0.5238, "least_and_most_buckling_of_a_column_A": [-0.14, -0.06], "volume_per_cation_site_A3": 21.94, "by_element": {"Al": {"coordination": 4.3, "bond_A": 1.96, "bader_charge_e": 2.5}, "Sc": {"coordination": 4.7, "bond_A": 2.112, "bader_charge_e": 1.86}, "Si": {"coordination": 3.9, "bond_A": 1.853, "bader_charge_e": 2.99}, "N": {"coordination": 4.2, "bond_A": 1.986, "bader_charge_e": -2.3}, "C": {"coordination": 4.2, "bond_A": 1.993, "bader_charge_e": -2.69}}}, "gap_eV": {"r²SCAN+rVV10": 1.64, "HSE06": 2.4}}}}, "lowest_free_path_found": {"search": "PET-MAD relaxed 10 paths, towards 1 reversed state. The one that was kept, by its r²SCAN+rVV10 top, began as the route by the layered hexagonal structure, taken by single columns. It has 20 high summits in PET-MAD, of which r²SCAN+rVV10 refined 1.", "barrier_meV_per_formula_unit": {"r²SCAN+rVV10": 63.9, "r²SCAN": 62.0, "PBEsol": 61.7, "LDA": 63.2, "HSE06": 62.3}, "r²SCAN+rVV10": {"barrier_eV_per_cell": 3.07, "barrier_over_the_lowest_uniform_one": 0.43, "columns_at_the_top": {"under a fifth of the way": 3, "on their way": 1, "over four fifths of the way": 20}}, "top": {"r²SCAN+rVV10": {"a_A": 3.269, "c_A": 5.003, "c_over_a": 1.531, "mean_u": 0.573, "least_and_most_buckling_of_a_column_A": [-0.69, 0.45], "volume_per_cation_site_A3": 23.15, "by_element": {"Al": {"coordination": 4.0, "bond_A": 1.909, "bader_charge_e": 2.49}, "Sc": {"coordination": 4.1, "bond_A": 2.1, "bader_charge_e": 1.88}, "Si": {"coordination": 3.7, "bond_A": 1.788, "bader_charge_e": 3.03}, "N": {"coordination": 3.7, "bond_A": 1.932, "bader_charge_e": -2.3}, "C": {"coordination": 3.3, "bond_A": 1.934, "bader_charge_e": -2.67}}}, "gap_eV": {"r²SCAN+rVV10": 2.48, "HSE06": 3.28}}}, "changes": {"from": "AlN with Sc on 33.3% of the cation sites, stress-free", "the barrier to uniform reversal by the layered hexagonal structure, in meV per formula unit": {"r²SCAN+rVV10": 65.5, "r²SCAN": 64.9, "PBEsol": 57.1, "LDA": 58.5, "HSE06": 65.6, "methods_agree_on_the_sign": "yes"}, "the barrier on the lowest free path found, in meV per formula unit": {"r²SCAN+rVV10": 3.9, "r²SCAN": 3.9, "HSE06": 5.4, "methods_agree_on_the_sign": "yes"}, "the polarisation that reverses by the layered hexagonal structure, in μC/cm²": {"r²SCAN+rVV10": -0.7, "r²SCAN": -0.6, "PBEsol": -0.8, "LDA": -0.7, "methods_agree_on_the_sign": "yes"}}, "r²SCAN+rVV10_structure_at_the_top_by_the_layered_hexagonal_structure": {"cell_A": [[10.205, 0.0, 0.0], [0.0, 11.784, 0.0], [0.0, 0.0, 8.755]], "fractional_positions": {"Al": "0.9980 0.0105 0.9629; 0.1603 0.2479 0.9712; 0.9975 0.1629 0.2190; 0.9967 0.0080 0.4725; 0.1585 0.2480 0.4656; 0.9938 0.1727 0.7163; 0.1592 0.9239 0.2167; 0.9912 0.5020 0.4764; 0.9935 0.6692 0.7134; 0.1596 0.9228 0.7190; 0.3289 0.1657 0.2174; 0.5019 0.4124 0.2276; 0.5040 0.2461 0.4631; 0.3348 0.4979 0.9672; 0.5063 0.7406 0.9592; 0.5068 0.9154 0.2211; 0.5091 0.7509 0.4751; 0.5106 0.9134 0.7148; 0.8319 0.2491 0.9686; 0.6724 0.1617 0.2271; 0.6720 0.9977 0.4656; 0.8328 0.2469 0.4690; 0.6716 0.1641 0.7100; 0.8434 0.9210 0.2264; 0.6688 0.4963 0.4746; 0.8349 0.7541 0.4692; 0.6769 0.6677 0.7061; 0.8374 0.9211 0.7092", "Sc": "0.1622 0.4148 0.2123; 0.9930 0.5005 0.9589; 0.1615 0.7557 0.9717; 0.1575 0.7561 0.4701; 0.3367 0.9942 0.9708; 0.5067 0.2521 0.9809; 0.3373 0.9991 0.4693; 0.3296 0.1699 0.7212; 0.5049 0.4132 0.7174; 0.3405 0.6667 0.2199; 0.3298 0.4918 0.4714; 0.3332 0.6678 0.7202; 0.6735 0.9983 0.9720; 0.8277 0.4134 0.2209; 0.8280 0.7550 0.9668; 0.6703 0.6631 0.2305", "Si": "0.1542 0.4127 0.7216; 0.9985 0.6742 0.2206; 0.8336 0.4149 0.7154; 0.6635 0.4993 0.9622", "N": "0.0003 0.0055 0.2354; 0.1611 0.2356 0.2357; 0.9951 0.1685 0.4865; 0.1492 0.4086 0.4910; 0.9953 0.0082 0.7271; 0.1513 0.2593 0.7265; 0.9953 0.1708 0.9755; 0.9910 0.5244 0.2426; 0.9849 0.6651 0.4826; 0.1542 0.9309 0.4879; 0.1532 0.7576 0.7285; 0.9921 0.6702 0.9843; 0.1534 0.9312 0.9755; 0.3376 0.9986 0.2283; 0.5021 0.2462 0.2332; 0.3329 0.1787 0.4756; 0.5119 0.4070 0.4795; 0.3387 0.9884 0.7280; 0.5135 0.2415 0.7303; 0.3238 0.1701 0.9844; 0.5094 0.4332 0.9795; 0.3437 0.4895 0.2316; 0.5087 0.7597 0.2379; 0.3455 0.6705 0.4817; 0.5170 0.9113 0.4837; 0.3141 0.4853 0.7279; 0.5188 0.7506 0.7257; 0.3464 0.6605 0.9734; 0.5086 0.8976 0.9808; 0.6707 0.9976 0.2374; 0.8357 0.2371 0.2391; 0.6675 0.1627 0.4762; 0.8278 0.4105 0.4926; 0.6739 0.0012 0.7227; 0.8291 0.2565 0.7229; 0.6787 0.1679 0.9886; 0.6547 0.4925 0.2437; 0.8493 0.7555 0.2376; 0.6731 0.6648 0.4831; 0.8369 0.9189 0.4766; 0.6846 0.5030 0.7198; 0.8325 0.7571 0.7226; 0.6589 0.6475 0.9747; 0.8494 0.9248 0.9867", "C": "0.1718 0.4117 0.9719; 0.1522 0.7545 0.2274; 0.9936 0.4959 0.7149; 0.8083 0.4134 0.9700"}}, "run_times": ["one route's r²SCAN+rVV10 relaxations and elastic bands in our DFT code, with starts and steps from PET-MAD (96 atoms): 690 s on 8 vCPUs (AMD EPYC 9755).", "a search for paths with PET-MAD, and its r²SCAN+rVV10 saddles in our DFT code, 2 runs (96 atoms): 2,755 to 5,230 s each on 16 vCPUs (AMD EPYC 9755, Intel Xeon 6975P-C).", "r²SCAN+rVV10 single points in our DFT code, with a search for lower electronic states and Bader charges (96 atoms): 639 s on 8 vCPUs (AMD EPYC 9755).", "the phases, bands and saddle relaxed again in r²SCAN, in our DFT code, with steps from PET-MAD (96 atoms): 530 s on 8 vCPUs (Intel Xeon 6975P-C).", "r²SCAN single points in our DFT code, with a search for lower electronic states (96 atoms): 278 s on 8 vCPUs (AMD EPYC 9755).", "the phases, bands and saddle relaxed again in PBEsol, in our DFT code, with steps from PET-MAD (96 atoms): 431 s on 8 vCPUs (AMD EPYC 9755).", "PBEsol single points in our DFT code, with a search for lower electronic states (96 atoms): 66 s on 8 vCPUs (AMD EPYC 9755).", "the phases, bands and saddle relaxed again in LDA, in our DFT code, with steps from PET-MAD (96 atoms): 433 s on 8 vCPUs (AMD EPYC 9755).", "LDA single points in our DFT code, with a search for lower electronic states (96 atoms): 62 s on 8 vCPUs (AMD EPYC 9755).", "HSE06 single points in our DFT code, with a search for lower electronic states (96 atoms): 38 s on one H100.", "r²SCAN+rVV10 single points in our DFT code, with a search for lower electronic states and Berry phases (96 atoms): 548 s on 8 vCPUs (AMD EPYC 9755).", "r²SCAN single points in our DFT code, with a search for lower electronic states and Berry phases (96 atoms): 494 s on 8 vCPUs (Intel Xeon 6975P-C).", "PBEsol single points in our DFT code, with a search for lower electronic states and Berry phases (96 atoms): 99 s on 8 vCPUs (AMD EPYC 9755).", "LDA single points in our DFT code, with a search for lower electronic states and Berry phases (96 atoms): 107 s on 8 vCPUs (AMD EPYC 9755)."]}